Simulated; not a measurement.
{"formula": "Nb3S4", "space_group": "P6_3/m", "property": "band gap", "method": {"name": "HSE06, without phonons or spin–orbit coupling", "program": "dft", "known_error": "In our tests HSE06 closed several narrow gaps, of up to 0.3 eV, and an optical one of 0.75 eV. A zero can also be false where the real crystal has a lower symmetry."}, "notes": ["The calculation keeps the crystal's symmetry, so it could miss a gap that needs orbitals or charges to order, or atoms to pair."], "structure": {"cell": {"a": 9.648, "c": 3.385}, "sites": [["Nb", "6h", 0.4852, 0.1117, 0.25], ["S", "2c", "1/3", "2/3", 0.25], ["S", "6h", 0.3461, 0.2882, 0.25]], "relaxed_in": "r²SCAN", "starting_structure": "a calculated one from the Materials Project"}, "values": {"band_gap_eV": 0.0}, "measured": ["Measured: band gap 0 eV (a metal, no gap)."], "ground_state": {"method": "r²SCAN", "program": "dft", "energy_above_hull_meV_per_atom": 0, "band_gap_eV": 0.0, "magnetic_order": "none"}, "run_times": {"this_property": ["HSE06 single point with band energies (14 atoms, 72 k-points, bands at 3 k-points): 61 s on 16 vCPUs (AMD EPYC).", "HSE06 single point (14 atoms, 72 k-points): 32 s on 16 vCPUs (AMD EPYC).", "Together these used 25 vCPU-minutes."]}}